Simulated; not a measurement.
{"series": "NiCl* → Ni* + Cl*, on the clean faces of conductors", "what_changes": "the face", "about": "These values are gathered from the members' own records, and the series may have further members that aren't given here. A pair of members is compared in the methods that have both. The methods disagree on it if two put it in opposite orders, each by more than any stated margin, and it's otherwise too close to tell if one is within that margin. Signs are counted likewise. A percentage is null where the mean size is within the margin. Agreement between methods doesn't show that they're right.", "quantities": [{"quantity": "the reaction's energy, in eV", "methods_and_checks": ["Plane-wave PAW DFT. rev-vdW-DF2 made the structures and vibrations, from starts that learned potentials proposed, and r²SCAN+rVV10, optB88-vdW and RPBE are single points on those structures. optB88-vdW is close kin to rev-vdW-DF2, so their agreement shows little, and RPBE has no dispersion, so it binds large fragments too weakly. A star marks what is adsorbed. Each fragment is alone in its cell on a clean face, where a film that grows is crowded and rough. Energies are electronic, with no zero-point energy unless they say so. Against 9 binding energies of H, O and small molecules on Ru, Rh and Ir, derived from measurements, the mean absolute error was 0.33 eV (29% of the mean size) in rev-vdW-DF2, 0.49 (43%) in r²SCAN+rVV10, 0.33 (29%) in optB88-vdW and 0.29 (25%) in RPBE. In rev-vdW-DF2, all of them were too strong. RPBE's error is mostly that of NH₃ and two alkanes, which it binds too weakly or not at all. In rev-vdW-DF2, 7 differences between them of over 0.2 eV (0.61 on average) were 25% off, and 100% had the right sign. So rev-vdW-DF2 missed our pass mark (0.2 eV and 25%, with differences under 50% off and 85% right in sign). Trends between faces are barely tested. No measured case had a halogen, a precursor or a large ligand, or was on Mo or a compound. In all 26 whole reactions that were checked against tabulated enthalpies (of metal halides, carbonyls and RuO₄), all four methods put the way from the gaseous precursor to the film too far uphill, by a mean 1.6 to 1.9 eV a molecule (47% to 57% of the mean size). Their spread doesn't show this error, and how it's shared among the steps is unknown."], "members": [{"member": "Ni(111)", "rev-vdW-DF2": 0.01, "r²SCAN+rVV10": -0.02, "optB88-vdW": 0.05, "RPBE": 0.12}, {"member": "NiAl(100)", "rev-vdW-DF2": -0.03, "r²SCAN+rVV10": 0.07, "optB88-vdW": -0.06, "RPBE": -0.04}, {"member": "NiAl(110)", "rev-vdW-DF2": 0.4, "r²SCAN+rVV10": 0.41, "optB88-vdW": 0.42, "RPBE": 0.51}, {"member": "NiSi(010)", "rev-vdW-DF2": -0.16, "r²SCAN+rVV10": -0.2, "optB88-vdW": -0.16, "RPBE": -0.18}, {"member": "NiSi(111)", "rev-vdW-DF2": -0.16, "r²SCAN+rVV10": -0.16, "optB88-vdW": -0.19, "RPBE": -0.22}, {"member": "NiSi₂(111)", "rev-vdW-DF2": -0.23, "r²SCAN+rVV10": -0.27, "optB88-vdW": -0.23, "RPBE": -0.26}, {"member": "Ni₂Al₃(10-11)", "rev-vdW-DF2": 0.13, "r²SCAN+rVV10": 0.29, "optB88-vdW": 0.11, "RPBE": 0.12}, {"member": "δ-Ni₂Si(100)", "rev-vdW-DF2": 0.12, "r²SCAN+rVV10": 0.23, "optB88-vdW": 0.05, "RPBE": 0.07}]}, {"quantity": "the barrier, as the rise from the reactants to the highest of them, the top and the products, in eV"}]}